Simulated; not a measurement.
{"formula": "AgHgI3", "space_group": "C2/m", "property": "relaxed structure and formation energy", "method": {"name": "r²SCAN+rVV10", "program": "dft", "known_error": "On layered crystals in our tests, it missed measured formation enthalpies by 0.08 eV per atom and volumes by 1.9% on average. Its competing phases and elements may have used any of our builds. Put on one zero, their energies agreed within 0.13 meV per atom in nine of ten, but about one magnetic run in fifty ended in another state."}, "notes": ["The values with spin–orbit coupling rest on a further run, with no atom moved. All the others leave it out.", "The hull is built from a list of measured and predicted phases of these elements, in the same method. Most of those were relaxed by a learned potential and then loosely by DFT, which in a few left the potential's cell as it was.", "In our tests the cohesive energies of 22 transition metals missed by 0.4 eV per atom on average, and a compound carries its elements' errors in proportion.", "A label such as I1 counts that element's sites, in the structure's order.", "The formation energy is relative to fcc Ag, solid Hg and solid I₂.", "Our list of phases has no other structure of this formula, so none was compared.", "r²SCAN+rVV10 puts Cu's and Ag's filled d levels too high, so such a compound's gap is typically 1 to 2 eV too narrow, and can close."], "structure": {"cell": {"a": 14.518, "b": 4.329, "c": 11.726, "beta": 94.18}, "sites": [["Ag", "4i", 0.1638, 0, 0.3897], ["Hg", "4i", 0.4299, 0, 0.2078], ["I", "4i", 0.1365, 0, 0.9289], ["I", "4i", 0.3635, 0, 0.4292], ["I", "4i", 0.3761, 0, 0.7693]], "relaxed_in": "r²SCAN+rVV10", "before_relaxation": {"source": "a calculated one from the Alexandria database", "space_group": "C2/m", "cell": {"a": 15.218, "b": 4.442, "c": 12.235, "beta": 94.78}, "sites": [["Ag", "4i", 0.1673, 0, 0.3802], ["Hg", "4i", 0.4225, 0, 0.2208], ["I", "4i", 0.1402, 0, 0.9115], ["I", "4i", 0.355, 0, 0.4324], ["I", "4i", 0.3883, 0, 0.7611]]}}, "values": {"formation_energy_eV_per_atom": -0.279, "energy_above_hull_meV_per_atom": 28, "cohesive_energy_eV_per_atom": 1.93, "band_gap_eV": 1.33, "gap_is_direct": false, "least_direct_gap_eV": 1.47, "density_g_per_cm3": 6.23, "volume_Å3_per_atom": 36.75, "magnetic_order": "none", "formation_energy_with_spin_orbit_eV_per_atom": -0.273, "band_gap_with_spin_orbit_eV": 1.26, "least_direct_gap_with_spin_orbit_eV": 1.45, "dimensions_of_bonding": 2, "is_polar": false, "nearest_neighbours_Å": {"Hg–I": 2.81, "Ag–I": 2.89}, "neighbours": {"Ag": "5 I (2 at 2.89, 1 at 2.90 and 2 at 3.08 Å) [AgI₅ square pyramid]", "Hg": "4 I (1 at 2.81, 2 at 2.82 and 1 at 2.83 Å) [HgI₄ tetrahedron, angles 100 to 113°]", "I1": "2 Hg at 2.82 Å (100° apart)", "I2": "1 Hg at 2.83 Å and 3 Ag (1 at 2.90 and 2 at 3.08 Å)", "I3": "1 Hg at 2.81 Å and 2 Ag at 2.89 Å"}, "lowest_mixture_of_other_formulas": [{"formula": "HgI2", "space_group": "Cmc2_1", "share_of_atoms": 0.6, "formation_energy_eV_per_atom": -0.332, "structure_is_from": "the Materials Project"}, {"formula": "AgI", "space_group": "P6_3mc", "share_of_atoms": 0.4, "formation_energy_eV_per_atom": -0.269, "structure_is_from": "the Materials Project"}], "energy_above_that_mixture_meV_per_atom": 28}, "notes_on_the_results": {"notes": ["DFT reaches this structure both by itself and after a learned potential has taken the relaxation's first steps. No distortion of lower symmetry was looked for, except any that an order of spins or orbitals brings, so the crystal may be unstable against one.", "Through its 5 I, Ag shares edges with 4 Ag, and corners with 5 Hg. Through its 4 I, Hg shares corners with 5 Ag and 2 Hg (Hg–I–Hg 100°).", "The strongest bonds, judged by their lengths, form layers, and the shortest contact between those is I–I at 4.16 Å.", "No moments survive from a start with parallel spins.", "The band gap is indirect, from the zone-boundary point k = (0, 0, 0.5) to Γ. At their nearest, the two edges' k-points lie 0.27 Å⁻¹ apart. The least direct gap lies at Γ. Here k is in the reciprocal axes of the conventional cell."]}, "run_times": {"relaxation_and_ground_state": ["The learned potential PET-MAD, first guess at the structure, which DFT may not use (10 atoms): 13 s on 4 vCPUs (AMD EPYC).", "r²SCAN+rVV10 single point, 3 runs (10 atoms): from 14 s (25 k-points) to 24 s (24 k-points, spin-polarised) on 4 vCPUs (Intel Xeon), summing to 61 s.", "r²SCAN+rVV10 relaxation, 4 runs (10 atoms): from 11 s (24 k-points, 9 steps) to 21 s (108 k-points, 2 steps) on 16 vCPUs (Intel Xeon), summing to 56 s.", "r²SCAN+rVV10 single point with band energies (10 atoms, 24 k-points, bands at 62 k-points): 11 s on 16 vCPUs (Intel Xeon).", "r²SCAN+rVV10 single point with band energies (10 atoms, 24 k-points, bands at 21 k-points): 20 s on 4 vCPUs (Intel Xeon).", "r²SCAN+rVV10+SOC single point with band energies (10 atoms, 25 k-points, bands at 9 k-points): 14 s on 16 vCPUs (Intel Xeon).", "Together these used 28 vCPU-minutes."]}}